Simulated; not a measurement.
{"formula": "SrCo3Ge2", "space_group": "P6_3/mmc", "property": "plasma frequency and Fermi velocity", "method": {"name": "r²SCAN", "program": "The DFT code and BoltzTraP2 26.3.1", "known_error": "In our tests on 28 metals, its plasma frequencies missed the measured ones by 13% in the median and were mostly too high, most of all in the magnets Fe and FeSn, at 1.7 and 2.6 times the measured."}, "notes": ["BoltzTraP2 interpolated the bands from 356 irreducible k-points. The sums over the Fermi surface are at 300 K, without spin–orbit coupling. The plasma frequency is Drude's, unscreened. All electrons are taken to have one mean free path λ, which isn't calculated. Correlations that make electrons heavier are left out.", "These are the figures of the magnetic order that is given, and can change much with that order.", "The remaining notes are on the crystal's structure and ground state.", "r²SCAN puts the magnetic metals Cr, Fe and Co too low in energy beside many of their compounds, so one that has been made can seem unstable, most of all where that element is among its competing phases.", "r²SCAN can give a metal moments that are too large, or that the real one lacks, and can choose the wrong order."], "values": {"plasma_frequency_eV": 3.41, "rms_fermi_velocity_1e5_m_per_s": 3.96, "resistivity_times_mean_free_path_1e-16_ohm_m2": 21.8, "lowest_plasma_frequency_eV": 1.18, "highest_plasma_frequency_eV": 4.09, "resistivity_times_mean_free_path_along_best_axis_1e-16_ohm_m2": 15.6, "resistivity_times_mean_free_path_along_worst_axis_1e-16_ohm_m2": 108}, "structure": {"cell": {"a": 4.017, "c": 14.609}, "sites": [["Sr", "2b", 0, 0, 0.25], ["Co", "2a", 0, 0, 0], ["Co", "4f", "1/3", "2/3", 0.056], ["Ge", "4f", "1/3", "2/3", 0.605]], "relaxed_in": "r²SCAN", "starting_structure": "a calculated one from the Alexandria database"}, "ground_state": {"method": "r²SCAN", "program": "dft", "energy_above_hull_meV_per_atom": 42, "magnetic_order": "antiferromagnetic"}, "notes_on_the_results": {"notes": ["The plasma frequency is 4.09 eV in the ab plane and 1.18 along c, with a root mean square of 3.41. On their own k-mesh, these sums have 0.48 states per eV and atom at the Fermi level.", "The resistivity times λ is 15.6 × 10⁻¹⁶ Ω m² in the ab plane and 108 along c, with a harmonic mean of 21.8."]}, "run_times": {"this_property": ["r²SCAN single point with band energies, 5 runs (12 atoms, 576 k-points, spin-polarised): from 21 s (bands at 132 k-points) to 60 s (bands at 69 k-points) on 16 vCPUs, summing to 3.5 min.", "BoltzTraP2, band interpolation and Boltzmann transport, 3 runs (12 atoms, 22 bands): from 9 s (132 irreducible k-points) to 13 s (356 irreducible k-points) on 4 vCPUs (AMD EPYC), summing to 32 s.", "Together these used 59 vCPU-minutes."]}}